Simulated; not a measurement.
{"formula": "TaVW3", "space_group": "Cmcm", "property": "relaxed structure and formation energy", "method": {"name": "r²SCAN", "program": "dft", "known_error": "On alloys and other crystals with few anions or none in our tests, it missed measured formation enthalpies by 0.05 eV per atom and volumes by 1.5% on average. Its competing phases and elements may have used any of our builds. Put on one zero, their energies agreed within 0.13 meV per atom in nine of ten, but about one magnetic run in fifty ended in another state."}, "notes": ["A learned potential took the relaxation's first steps, and DFT finished it. No distortion of lower symmetry was looked for, except any that an order of spins or orbitals brings, so the crystal may be unstable against one.", "The values with spin–orbit coupling rest on a further run, with no atom moved. All the others leave it out.", "The hull is built from a list of measured and predicted phases of these elements, in the same method. Most of those were relaxed by a learned potential and then loosely by DFT, which in a few left the potential's cell as it was.", "In our tests the cohesive energies of 22 transition metals missed by 0.4 eV per atom on average, and a compound carries its elements' errors in proportion.", "The states at the Fermi level are averaged over about 0.1 eV.", "A label such as W1 counts that element's sites, in the structure's order.", "The formation energy is relative to bcc Ta, bcc V and bcc W.", "Our list of phases has no other structure of this formula, so none was compared."], "values": {"formation_energy_eV_per_atom": -0.072, "energy_above_hull_meV_per_atom": 46, "cohesive_energy_eV_per_atom": 7.38, "band_gap_eV": 0.0, "states_at_fermi_level_per_eV_per_atom": 0.51, "unenhanced_sommerfeld_coefficient_mJ_per_K2_per_mol_of_atoms": 1.2, "density_g_per_cm3": 16.6, "volume_Å3_per_atom": 15.68, "magnetic_order": "none", "formation_energy_with_spin_orbit_eV_per_atom": -0.065, "band_gap_with_spin_orbit_eV": 0.0, "states_at_fermi_level_with_spin_orbit_per_eV_per_atom": 0.5, "dimensions_of_bonding": 3, "is_polar": false, "nearest_neighbours_Å": {"V–W": 2.68, "W–W": 2.73, "Ta–W": 2.74}, "neighbours": {"Ta": "11 W (6 at 2.74 to 2.78 and 5 at 3.16 to 3.23 Å), 2 Ta at 2.78 Å and 1 V at 3.09 Å", "V": "9 W (8 at 2.68 to 2.71 and 1 at 3.11 Å), 1 Ta at 3.09 Å and 4 V at 3.16 Å", "W1": "7 W (6 at 2.73 to 2.79 and 1 at 3.26 Å), 6 Ta (2 at 2.78 and 4 at 3.16 Å) and 1 V at 3.11 Å", "W2": "4 V (2 at 2.68 and 2 at 2.70 Å), 8 W at 2.74 to 3.26 Å and 2 Ta at 2.74 Å", "W3": "4 V (2 at 2.70 and 2 at 2.71 Å), 7 W (2 at 2.73, 1 at 3.03 and 4 at 3.16 Å) and 3 Ta (2 at 2.74 and 1 at 3.23 Å)"}, "lowest_mixture_of_other_formulas": [{"formula": "TaW2", "space_group": "I4/mmm", "share_of_atoms": 0.4, "formation_energy_eV_per_atom": -0.119, "structure_is_from": "OQMD"}, {"formula": "VW3", "space_group": "Fm-3m", "share_of_atoms": 0.4, "formation_energy_eV_per_atom": -0.092, "structure_is_from": "the Materials Project"}, {"formula": "Ta2V3W", "space_group": "R-3m", "share_of_atoms": 0.2, "formation_energy_eV_per_atom": -0.171, "structure_is_from": "Alexandria"}], "energy_above_that_mixture_meV_per_atom": 46}, "structure": {"cell": {"a": 4.46, "b": 15.723, "c": 4.471}, "sites": [["Ta", "4c", 0, 0.0526, 0.25], ["V", "4c", 0, 0.2491, 0.25], ["W", "4c", 0, 0.4468, 0.25], ["W", "4c", 0, 0.6543, 0.25], ["W", "4c", 0, 0.8469, 0.25]], "relaxed_in": "r²SCAN", "before_relaxation": {"source": "a calculated one from the Alexandria database", "space_group": "Cmcm", "cell": {"a": 4.489, "b": 15.81, "c": 4.491}, "sites": [["Ta", "4c", 0, 0.0525, 0.25], ["V", "4c", 0, 0.2493, 0.25], ["W", "4c", 0, 0.4469, 0.25], ["W", "4c", 0, 0.6544, 0.25], ["W", "4c", 0, 0.8466, 0.25]]}}, "notes_on_the_results": {"notes": ["No lower state came from starting with parallel or opposed spins."]}, "run_times": {"relaxation_and_ground_state": ["The learned potential PET-OMat, first guess at the structure, which DFT may not use (10 atoms): 9 s on 4 vCPUs (AMD EPYC).", "r²SCAN single point, 9 runs (10 atoms): from 11 s (240 k-points, light settings) to 31 s (216 k-points, spin-polarised, light settings) on 4 vCPUs (AMD EPYC), summing to 2.9 min.", "r²SCAN single point, 4 runs (20 atoms, spin-polarised, light settings): from 14 s (120 k-points) to 30 s (144 k-points) on 16 vCPUs (AMD EPYC), summing to 84 s.", "r²SCAN relaxation (10 atoms, 280 k-points, 5 steps): 11 s on 16 vCPUs (AMD EPYC).", "r²SCAN single point with band energies (10 atoms, 280 k-points, bands at 262 k-points): 11 s on 16 vCPUs (AMD EPYC).", "r²SCAN single point with density of states (10 atoms, 189 k-points, 1,512-point k-mesh for the density of states): 10 s on 16 vCPUs (AMD EPYC).", "r²SCAN+SOC single point with density of states (10 atoms, 189 k-points, 1,512-point k-mesh for the density of states): 41 s on 16 vCPUs (AMD EPYC).", "Together these used 54 vCPU-minutes."]}}